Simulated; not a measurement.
{"formula": "NaEu(SO4)2", "space_group": "P2_1/m", "property": "orbital make-up of the electronic states", "method": {"name": "r²SCAN, with Löwdin's projections of the states", "program": "our DFT code", "known_error": "In our tests on 61 crystals, our DFT code and VASP agreed within 0.05 eV on a centre and 1 point on a share nine times in ten, but another choice of orbitals often changes a share by 10 to 60% of itself, and typically moves a centre by 0.1 eV, or by 0.3 for an early metal's d and 0.7 for a metal's p."}, "notes": ["Our DFT code projects the states on free atoms' orbitals, made orthogonal by Löwdin's method, and our own script averages over energy, so counts and shares are approximate.", "A shell's centre is the mean energy of the middle 80% of its filled states, over all its element's atoms, and its marks are the means around their 10% and 90% points. Its count includes its share of the bonds, so a formally empty shell has one too.", "What a shell has below the lowest energy that is counted, as in the 2s bands of N, O and F, is left out, so its count can be short.", "Energies are from the valence-band top, and states are counted down to −12 eV. A shell may have gaps between its marks, so its centre is a mean and needn't be a level. Weight in a distant band can pull a mark far out, and the centre too.", "The shares of the highest filled and the lowest empty state are means over any states that are degenerate with them. Those within 0.3 eV can differ, since a flatter band nearby can outweigh that state.", "The rest of the states lies in shells that aren't named, such as most elements' outer s, or in no orbital, as between the atoms. Most metals' empty p shells aren't projected on, so their neighbours' counts and shares take in part of that weight.", "The d shell of Eu is wide enough to take in part of the neighbours' states, so its weight in the filled states can be too high.", "These states are calculated without spin–orbit coupling, which would split Eu 4f.", "The remaining notes are on the crystal's structure and ground state.", "r²SCAN puts Eu's filled 4f levels too high, which narrows the gap of a compound of divalent Eu or closes it, and its volume can be 5% too small. It also binds trivalent Eu too weakly, by about 0.6 eV for each Eu atom beyond its usual error, in our test against measurement.", "Beside the open 4f shell of trivalent Ce, Eu or Yb, the gap in r²SCAN usually opens at the 4f levels, and was 4 to 8 times too narrow in our tests on five oxides.", "r²SCAN can choose the wrong magnetic order, or give one to a crystal that really has none."], "caution": "The crystal's structure or ground state is in some doubt; see the notes after the results.", "values": {"filled_shells": {"Eu 5d": {"electrons_per_atom": 1.1, "centre_eV": -4.08, "lower_mark_eV": -7.8, "upper_mark_eV": -1.0}, "Eu 4f": {"electrons_per_atom": 6.2, "centre_eV": -0.96, "lower_mark_eV": -1.6, "upper_mark_eV": -0.3}, "S 3p": {"electrons_per_atom": 1.2, "centre_eV": -6.17, "lower_mark_eV": -6.8, "upper_mark_eV": -4.3}, "O 2p": {"electrons_per_atom": 4.8, "centre_eV": -2.86, "lower_mark_eV": -6.7, "upper_mark_eV": -0.5}}, "shares_within_0.3_eV_of_the_valence_band_top_percent": {"O 2p": 78, "Eu 4f": 20, "Eu 5d": 1, "the rest": 1}, "shares_within_0.3_eV_of_the_conduction_band_bottom_percent": {"Eu 4f": 83, "O 2p": 15, "Eu 5d": 1, "the rest": 1}, "shares_of_the_highest_filled_state_percent": {"O 2p": 94, "Eu 4f": 5, "the rest": 1}, "shares_of_the_lowest_empty_state_percent": {"Eu 4f": 89, "O 2p": 9, "Eu 5d": 1, "the rest": 1}, "other_spins_edge_below_the_valence_band_top_eV": 0.07, "other_spins_edge_above_the_conduction_band_bottom_eV": 3.98, "top_and_bottom_have_opposite_spins": false}, "structure": {"cell": {"a": 4.73, "b": 7.016, "c": 9.519, "beta": 96.96}, "sites": [["Na", "2e", 0.1439, 0.25, 0.3359], ["Eu", "2e", 0.1502, 0.25, 0.8172], ["S", "2e", 0.6437, 0.25, 0.0734], ["S", "2e", 0.6667, 0.25, 0.5794], ["O", "2e", 0.3318, 0.25, 0.0734], ["O", "2e", 0.3653, 0.25, 0.608], ["O", "2e", 0.6776, 0.25, 0.4279], ["O", "2e", 0.6938, 0.25, 0.9205], ["O", "4f", 0.1832, 0.5826, 0.3489], ["O", "4f", 0.2252, 0.5801, 0.8557]], "relaxed_in": "r²SCAN", "starting_structure": "a guess, made by putting other elements into another crystal's structure, and relaxing or resizing it with learned potentials"}, "ground_state": {"method": "r²SCAN", "program": "our DFT code", "energy_above_hull_meV_per_atom": 0, "magnetic_order": "ferromagnetic", "kind_of_order_is_decided_in_this_method": false}, "notes_on_the_results": {"notes": ["The remaining notes are on the crystal's structure and ground state.", "Its Eu has a moment of about 6 μB, which marks it as trivalent, or nearly so. The real trivalent ion has no moment in its ground state, since its orbital moment, which is left out here, cancels its spin. r²SCAN also puts its one empty majority-spin 4f level at or just above the Fermi level, which closes any real gap or makes it far too narrow.", "The magnetic order is undecided, since the lowest states are too close to rank with confidence.", "A distortion to a lower symmetry shifts atoms by up to 0.04 Å, which is averaged out in the structure that is given."]}, "run_times": {"this_property": ["Our DFT code, r²SCAN single point with density of states (48 atoms, 54 k-points, 288-point k-mesh for the density of states, spin-polarised): 14 min on 16 vCPUs (Intel Xeon)."]}}